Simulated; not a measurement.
{"formula": "PbCdTeO6", "space_group": "P-31c", "property": "electric field gradients and quadrupole couplings", "method": {"name": "r²SCAN", "program": "dft", "known_error": "In our tests on 74 crystals, 83 quadrupole couplings of various elements lay typically 10% from the measured ones, and within 25% four times in five, though small ones can be far off."}, "notes": ["The gradients are for atoms at rest. Vzz is the tensor's principal value of largest size. A coupling is the size of eQVzz/h, for the isotope's tabulated quadrupole moment Q (Stone, IAEA, INDC(NDS)-0833, 2021).", "Spin–orbit coupling is left out, which can move the gradients at and beside Pb and Te. In our tests it moved some heavy elements' by next to nothing, and Bi's in Bi₂Se₃ by over half.", "We haven't compared a gradient at Pb with measurement, so the known error doesn't cover it.", "The remaining notes are on the crystal's structure and ground state.", "The gap of an oxide of Zn, Cd, In or tetravalent Sn in r²SCAN is often half the real one."], "structure": {"cell": {"a": 5.428, "c": 9.458}, "sites": [["Pb", "2c", "1/3", "2/3", 0.25], ["Cd", "2b", 0, 0, 0], ["Te", "2d", "2/3", "1/3", 0.25], ["O", "12i", 0.0327, 0.3771, 0.6346]], "relaxed_in": "r²SCAN", "starting_structure": "a calculated one from the Alexandria database"}, "values": {"sites": {"Pb": {"Vzz_1e21_V_per_m2": 19.3, "asymmetry": 0.0}, "Cd": {"Vzz_1e21_V_per_m2": 0.61, "asymmetry": 0.0}, "Te": {"Vzz_1e21_V_per_m2": 3.53, "asymmetry": 0.0}, "O": {"Vzz_1e21_V_per_m2": -11.8, "asymmetry": 0.69, "Vzz_axis": "at 85° to its shortest bond (to Te)", "isotope": "17O", "quadrupole_coupling_size_MHz": 7.33, "highest_NQR_line_MHz": 2.04}}}, "ground_state": {"method": "r²SCAN", "program": "dft", "energy_above_hull_meV_per_atom": 20, "magnetic_order": "none"}, "notes_on_the_results": {"notes": ["By Löwdin's projections, O's p orbital along the axis of Vzz holds 1.88 electrons, and the two across it 1.59 each on average. These counts move charge from anions to cations, so they compare only between sites with like neighbours, and to about 0.03 electron. In our tests such counts followed large changes of a gradient, but not always those of about 10%."]}, "run_times": {"this_property": ["r²SCAN single point with electric field gradients (18 atoms, 196 k-points): 16 s on 4 vCPUs (Intel Xeon).", "r²SCAN single point (18 atoms, 196 k-points): 25 s on 4 vCPUs (Intel Xeon).", "Together these used 2.7 vCPU-minutes."]}}